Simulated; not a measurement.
{"material": "amorphous Hf₆₇Ti₂₅Ta₈ oxide", "nominal_atomic_percent": {"Hf": 22.04, "O": 67.11, "Ta": 2.63, "Ti": 8.22}, "how_its_cells_were_made": "The learned potential PET-MAD-S 1.6 cooled 6 melts of about 99 atoms (starting temperature 3900 to 4400 K) at 86 to 96 K/ps, with its pressure corrected to DFT's, to 45% of their starting temperature, and then to 300 K in a few ps. VASP, in r²SCAN+rVV10 without spin, then relaxed each glass's atoms and volume at 0 K. Springs kept the hot anions from pairing. So fast a quench leaves more disorder than a real glass has, and the composition may really crystallise or unmix.", "cell": "Number 1 of 6. One cell's values scatter about the glass's.", "atoms_in_the_cell": {"Hf": 22, "O": 65, "Ta": 2, "Ti": 8}, "structure": {"method": "A learned potential's quench, last relaxed in r²SCAN+rVV10 by our DFT code.", "cubic_cell_side_angstrom": 10.491, "positions_angstrom": {"Hf": [[3.82, 6.82, 9.43], [0.46, 5.05, 2.34], [6.42, 1.83, 1.36], [0.16, 2.68, 5.08], [3.7, 8.08, 1.94], [2.57, 6.46, 4.93], [0.44, 8.46, 1.83], [6.98, 1.64, 7.62], [4.0, 1.94, 9.56], [4.34, 4.76, 2.16], [9.7, 3.17, 9.73], [1.99, 9.82, 4.52], [4.92, 4.41, 7.13], [7.58, 8.69, 1.81], [6.82, 2.82, 4.62], [4.05, 9.66, 6.74], [8.73, 4.52, 6.98], [5.71, 9.54, 9.44], [1.64, 4.41, 7.74], [9.36, 6.39, 10.2], [9.46, 1.55, 2.1], [7.72, 5.16, 2.51]], "O": [[2.01, 9.1, 0.69], [3.19, 5.27, 6.4], [7.65, 2.78, 0.01], [1.77, 8.0, 3.27], [7.04, 1.15, 5.75], [0.83, 2.61, 8.55], [3.98, 6.45, 3.36], [6.84, 3.82, 6.57], [0.1, 9.17, 5.15], [5.01, 0.56, 8.01], [5.38, 0.64, 0.09], [2.8, 1.47, 0.9], [4.85, 2.96, 5.64], [7.83, 5.16, 9.14], [4.9, 3.12, 0.66], [5.98, 4.37, 3.47], [5.55, 8.9, 5.41], [0.31, 2.17, 0.68], [1.79, 1.34, 4.01], [4.4, 8.51, 0.06], [10.29, 0.38, 9.57], [0.46, 0.07, 1.99], [9.4, 5.55, 3.4], [3.68, 6.25, 0.86], [2.16, 0.01, 6.6], [5.16, 5.45, 8.94], [2.46, 0.56, 9.13], [8.21, 8.82, 5.95], [6.15, 5.17, 1.05], [8.65, 2.7, 8.05], [10.31, 1.26, 6.44], [0.52, 6.59, 1.0], [5.72, 6.17, 6.23], [10.26, 4.93, 8.82], [9.45, 1.05, 4.04], [0.12, 4.28, 6.36], [9.17, 7.58, 8.47], [1.56, 5.14, 3.97], [8.48, 6.44, 6.22], [7.86, 2.88, 2.64], [10.43, 9.42, 7.75], [8.71, 3.44, 5.14], [7.94, 0.36, 1.4], [0.86, 6.85, 6.24], [8.1, 6.78, 1.26], [2.18, 6.1, 8.78], [9.41, 4.55, 0.86], [0.26, 3.03, 2.98], [4.67, 8.3, 8.09], [9.62, 8.59, 0.27], [3.53, 3.09, 3.28], [5.59, 8.75, 2.32], [7.6, 10.42, 8.5], [5.74, 2.94, 8.66], [7.06, 6.88, 3.68], [2.08, 2.89, 6.02], [7.26, 8.71, 10.25], [3.36, 3.44, 8.36], [5.75, 1.36, 3.24], [3.55, 9.79, 3.09], [4.1, 0.45, 5.13], [7.23, 9.75, 3.7], [9.28, 8.74, 3.01], [2.24, 4.13, 1.51], [2.99, 8.39, 5.56]], "Ta": [[9.93, 7.91, 6.61], [6.82, 7.38, 5.42]], "Ti": [[8.87, 9.87, 4.49], [6.44, 4.32, 9.94], [0.84, 0.75, 7.78], [5.34, 10.1, 3.81], [1.43, 0.34, 0.22], [9.07, 9.42, 9.19], [3.34, 2.22, 4.95], [2.04, 2.49, 2.24]]}}, "density": {"method": "The volume that VASP's r²SCAN+rVV10 gave after the learned potential's quench.", "known_error": "It was 4% from the measured density (root mean square) in 45 oxide glasses and dense films.", "g_per_cm3": 8.21}, "thermal_conductivity": {"method": "Calculated by the harmonic theory of Allen and Feldman, in r²SCAN+rVV10 without spin, by our plane-wave PAW DFT code. That relaxed the cell's atoms again at its volume, to 0.003 eV/Å, and found its force constants by perturbation theory, at 500 eV and Γ. They were interpolated to 4×4×4 wavevectors, with the long-ranged forces of the Born charges. A mode's diffusivity sums its couplings to the others by the heat flux, and we gave that sum's delta function a Gaussian's standard deviation of 1.2 meV, which is four spacings of the lower half of the modes. The modes have Bose–Einstein statistics, and the structure is frozen at every temperature. Anharmonicity, the long free paths of sound waves, any electrons' heat and a film's interfaces are left out.", "known_error": "It usually reads low, and it failed its check on films. For about 55 bulk oxide glasses at room temperature, it gave a median 0.8 of the measured value, and 0.65 to 1.1 for eight in ten. About a quarter of those were measured as diffusivities, which we multiplied by our own heat capacities. For 19 oxide and nitride films the median was 0.8 too, but that range was 0.5 to 1.6, and it predicted the changes between one laboratory's films no better than assuming none. In–Zn and In–Ga–Zn oxides read 0.45 to 0.75, and no oxide of Hf or Zr could be checked. Other temperatures are nearly unchecked, and the cold values can be much lower still, as Si₃N₄'s was at 100 K.", "at_300_k_w_per_m_k": 0.864, "along_x_y_and_z_at_300_k_w_per_m_k": [0.918, 0.833, 0.841], "by_temperature_w_per_m_k": {"100 K": 0.402, "150 K": 0.568, "200 K": 0.697, "250 K": 0.794, "300 K": 0.864, "400 K": 0.954, "500 K": 1.0, "600 K": 1.04}}, "dielectric_response": {"method": "Perturbation theory in r²SCAN+rVV10 by our DFT code, on a shifted 2×2×2 mesh, with the ions' part from the harmonic modes at Γ. One soft mode can dominate that part in a cell.", "known_error": "These weren't themselves checked against measurements. In 356 oxide cells both constants were a median 2% above those of a method in VASP, whose static constant erred by about 25% against measured oxides. That one was 1.6 to 1.8 times too high for five of nine films with much La or Zr, and only 0.4 to 0.6 of the four highest measured constants, those of Nb₂O₅, SrTa₂O₆, LaLuO₃ and a bismuth borate.", "electronic_dielectric_constant": 4.7, "static_dielectric_constant": 19.3, "mean_born_charges_e": {"Hf": 5.17, "O": -2.52, "Ta": 5.52, "Ti": 4.84}}, "run_times": ["r²SCAN+rVV10 relaxation, perturbation theory with a field and Allen–Feldman sums in our DFT code (97 atoms): 843 s on 16 vCPUs (AMD EPYC)."]}